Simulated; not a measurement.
{"formula": "Mn3Ir", "space_group": "P4/mmm", "property": "Bader charges", "method": {"name": "r²SCAN, with Bader's analysis of the density", "program": "our DFT code", "known_error": "In our tests on over 100 crystals, our DFT code's and VASP's mean charges of an element differed by 0.01 e in the median, and by about 0.3 e at most, in perchlorates, where our DFT code's match a calculation with all the electrons."}, "notes": ["Sites are numbered by element in the order of the structure's list, and are given only where an element's atoms differ by 0.05 e or more.", "A Bader charge is not an oxidation state: in a salt it's usually smaller, and in an alloy it also counts how the atoms share the space.", "Our own script averages the atoms' charges, and gives any maximum of the density on a bond between two like atoms of a non-metal or metalloid to those atoms.", "Electrons between the atoms, as in an electride, count as an atom's unless the density has a maximum there.", "The values leave out spin–orbit coupling.", "The remaining notes are on the crystal's structure and ground state.", "r²SCAN can give a metal moments that are too large, or that the real one lacks, and can choose the wrong order.", "r²SCAN's large moments on Mn made several metals' volumes over 5% too large in our tests."], "caution": "The crystal's structure or ground state is in some doubt; see the notes after the results.", "structure": {"cell": {"a": 3.859, "c": 3.732}, "sites": [["Mn", "1a", 0, 0, 0], ["Mn", "2e", 0, 0.5, 0.5], ["Ir", "1c", 0.5, 0.5, 0]], "relaxed_in": "r²SCAN", "starting_structure": "a calculated one from the Alexandria database"}, "values": {"mean_charges_e": {"Mn": 0.52, "Ir": -1.55}, "charges_of_unlike_sites_e": {"Mn1": 0.48, "Mn2": 0.54}, "mean_basin_volumes_Å3": {"Mn": 11.5, "Ir": 21.0}}, "ground_state": {"method": "r²SCAN", "program": "our DFT code", "energy_above_hull_meV_per_atom": 0, "magnetic_order": "ferrimagnetic"}, "notes_on_the_results": {"notes": ["The remaining notes are on the crystal's structure and ground state.", "The crystal's relaxation moved far from the starting structure.", "The crystal's relaxation began in space group Cmmm with 4 atoms in the primitive cell, and ended within 0.03 Å of the higher symmetry of space group P4/mmm.", "A non-collinear magnetic order, of which none was calculated, is likely to be lower."]}, "run_times": {"this_property": ["Our DFT code, r²SCAN single point with Bader charges (4 atoms, 3,718 k-points, spin-polarised): 73 s on 4 vCPUs (AMD EPYC)."]}}